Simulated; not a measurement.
{"formula": "ZnS", "space_group": "R3m", "property": "point defect", "of": {"defect": "Zn on S's site", "site": ["S", "3a", 0, 0, 0.3166]}, "method": {"name": "r²SCAN supercell at one k-point, searched from several starting structures in PBEsol, corrected for its size, and set against HSE06's band edges", "program": "VASP 6.6.1, with our DFT code for the band edges and the permittivity, and pydefect 0.10.1 for the correction", "known_error": "This sort of defect wasn't checked systematically, but donors' levels deeper than 0.1 eV were 0.4 eV from measured ones on average, and anion vacancies' 0.6 eV; formation energies were 0.5 eV off for Schottky and Frenkel pairs, nearly all in halides, and a like calculation of neutral oxygen vacancies was 0.8 eV off."}, "notes": ["The remaining notes are on the crystal's structure and ground state.", "The gap in r²SCAN is typically 20 to 30% too narrow, by our tests."], "caution": "Some of these results are doubtful; see the notes after them.", "values": {"host_band_gap_eV": 3.42, "stable_charges": [2, 1, 0, -1, -2], "further_charges_may_be_stable": true, "transition_levels": [{"charges": "+2/+1", "above_valence_band_eV": 1.68, "below_conduction_band_eV": 1.74}, {"charges": "+1/0", "above_valence_band_eV": 1.92, "below_conduction_band_eV": 1.5}, {"charges": "0/-1", "above_valence_band_eV": 2.77, "below_conduction_band_eV": 0.66}, {"charges": "-1/-2", "above_valence_band_eV": 3.22, "below_conduction_band_eV": 0.2}], "formation_energy_with_fermi_level_at_valence_band_top_eV": {"+2": -0.46, "+1": 1.22, "0": 3.14, "-1": 5.9, "-2": 9.12, "-3": 13.0}, "formation_energy_with_fermi_level_in_mid_gap_eV": 2.93, "growth_for_these_energies": {"favours_the_defect": "most", "chemical_potentials_from_elements_at_0_K_eV": {"Zn": 0.0, "S": -1.96}, "in_equilibrium_with": ["elemental Zn"]}, "opposite_growth": {"chemical_potentials_from_elements_at_0_K_eV": {"Zn": -1.96, "S": 0.0}, "in_equilibrium_with": ["elemental S"], "adds_to_formation_energy_eV": 3.92}, "unpaired_electrons": {"+2": 0, "+1": 1, "0": 0, "-1": 1, "-2": 0}, "capture_of_a_carrier": {"charge_before": 2, "captures": "electron", "zero_phonon_line_eV": 1.74, "relaxation_energy_eV": 0.67, "mean_phonon_energy_meV": 19, "huang_rhys_factor": 35.6, "classical_barrier_to_nonradiative_capture_eV": 0.43, "emission_peak_if_radiative_eV": 1.07, "emission_width_at_300_K_eV": 0.45}}, "structure": {"cell": {"a": 3.807, "c": 46.802}, "sites": [["Zn", "3a", 0, 0, 0], ["Zn", "3a", 0, 0, 0.1334], ["Zn", "3a", 0, 0, 0.2667], ["Zn", "3a", 0, 0, 0.4001], ["Zn", "3a", 0, 0, 0.5335], ["S", "3a", 0, 0, 0.0499], ["S", "3a", 0, 0, 0.1833], ["S", "3a", 0, 0, 0.3166], ["S", "3a", 0, 0, 0.45], ["S", "3a", 0, 0, 0.5834]], "relaxed_in": "r²SCAN", "starting_structure": "a measured one from the Crystallography Open Database"}, "ground_state": {"method": "r²SCAN", "program": "our DFT code", "energy_above_hull_meV_per_atom": 0, "magnetic_order": "none"}, "notes_on_the_results": {"notes": ["Charges from +2 to −4 were calculated, in a supercell of 70 atoms whose images lie 10.1 Å apart. There, at one k-point, VASP relaxed 23 defect structures with PBEsol, and then, with r²SCAN, the best at each charge that the defect held. A relaxation stops, often at its first step in the second functional, once it is predicted to gain under 4 meV more in the first or 8 meV in the second, and that gain is counted. One that runs out of steps may have up to 50 meV left. The size correction (after Kumagai and Oba) uses a static permittivity of 8.3 to 8.7 by axis. Of three sites it is on the one that is lowest at a charge of −4, by 0.06 and 0.61 eV in PBEsol. Its other charges were started only there, and on another site its levels may differ. Of the five sites that S has, only three were calculated.", "Aligned by the mean electrostatic potential, HSE06's valence-band top lies 0.46 eV below r²SCAN's, and its conduction-band bottom 0.20 eV above r²SCAN's, whose gap is 2.77 eV with the supercell's settings. Unless it is said below, a deep level stays put while those edges move, so its depth changes by that edge's shift.", "At a charge of −2, it has 5 Zn at 2.28 to 2.49 Å, where S had 4 Zn at 2.33 Å, and one Zn atom has moved 1.4 Å towards the defect's site. At a charge of −1, with one unpaired electron and 66% of the atoms' spin on three Zn, it has 4 Zn at 2.32 to 2.42 Å, where S had 4 Zn at 2.33 Å, and lies 0.3 Å off the site. At a charge of 0, it has 4 Zn at 2.42 Å, where S had 4 Zn at 2.33 Å. At a charge of +1, with one unpaired electron and 59% of the atoms' spin on three Zn, it has 4 Zn at 2.46 to 2.77 Å, where S had 4 Zn at 2.33 Å. At a charge of +2, it has 4 Zn at 2.77 to 2.82 Å, where S had 4 Zn at 2.33 Å.", "At a charge of +2 the defect can capture an electron from the conduction-band bottom, which frees 1.74 eV. The atoms then move, by 4.7 amu^½ Å in mass-weighted distance, and give 0.67 eV to phonons, so the emission peaks at 1.07 eV. Of that relaxation, 0.10 eV is the correction for the cell's size, mostly for the ions' polarisation beyond it. The motion and its forces are only those within the cell. By the forces that set off that motion, the phonons' mean energy is 19 meV, and so the Huang–Rhys factor is 36. That makes the band 0.26 eV wide at half its height in the cold, and 0.45 eV at 300 K. The two states' parabolas cross 0.43 eV up, which is the classical barrier to capture without light. Any error in HSE06's gap passes into these energies. Stiff modes rule the phonons' mean energy, so the Huang–Rhys factor is a lower bound. In our tests in GaN, this method's emission peaks were 0.15 to 0.9 eV too low.", "So near the conduction-band bottom, and at so high a charge, (−1/−2) may not lie in the gap at all, given the error of the correction for the cell's size.", "A separate search, for the crystal's doping limits, found this defect lower, with a formation energy at the valence-band top of −0.68 eV at a charge of +4, though perhaps on another site. So a stable charge or a level may be missing or wrong here.", "With the Fermi level at the valence-band top, the formation energy is 17.46 eV at a charge of −4. By these runs that charge is never stable, and in a larger cell the defect may not keep it.", "With the Fermi level less than 0.23 eV above the valence-band top its energy is below zero, so it would form until it had pushed the Fermi level back.", "The size correction reaches 1.6 eV, so the energy at a charge of −3 is less sure. No charge more positive than +2 was calculated, though it may reach one, so a level may be missing, and the formation energy too high. Only the nearest neighbours are listed, so longer bonds may be left out. HSE06 often makes so wide a gap too narrow, by a few tenths of an eV or, in the widest, by over 2 eV, so levels may lie further from one edge or both than is given, and one just inside the true gap may be missed. The edges' error also passes into the formation energies of charged states, and of those with a shallow or localised carrier.", "Another form of this crystal is 2 meV per atom lower, so this one may be unstable to a distortion that this supercell can't hold."]}, "run_times": {"this_property": ["Our DFT code, r²SCAN single point (10 atoms, 64 k-points): 6 s on 4 vCPUs (Intel Xeon).", "Our DFT code, HSE06 single point (10 atoms, 64 k-points): 31 s on 16 vCPUs (Intel Xeon).", "Our DFT code, r²SCAN single point with band energies (10 atoms, 121 k-points, bands at 4 k-points): 17 s on 4 vCPUs (Intel Xeon).", "Our DFT code, r²SCAN DFPT Γ-point phonons, permittivity and Born charges with their ground state (10 atoms, 100 k-points, 240-point k-mesh for the field's response in a reduced basis): 8.2 min on 16 vCPUs (Intel Xeon).", "pydefect, finite-size charge corrections, 27 runs: 2 s each on 4 vCPUs (AMD EPYC), summing to 54 s.", "Its runs, timed or not, include those on the perfect crystal, and any on an element, but not those behind its hull of competing phases."]}}